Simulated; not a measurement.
{"material": "amorphous Ge₃₈As₂₈Se₃₄", "family": "selector and phase-change alloys", "design": {"base": "Ge", "second": "Se", "second_percent": 34, "third": "As", "third_percent": 28, "fourth": null, "fourth_percent": 0}, "nominal_atomic_percent": {"As": 28.0, "Ge": 38.0, "Se": 34.0}, "method": "One cell of this glass, which learned potentials quenched from the melt and DFT then relaxed. One cell's values scatter about the glass's. The melts were cooled under a load, which was chosen to bring six trial glasses near their measured densities. So fast a quench leaves more disorder than a real glass has, and the composition may really crystallise or unmix. VASP then calculated the cells in r²SCAN+rVV10 at one k-point, without spin. A cell counts as relaxed if no force is over 0.15 eV/Å. A learned potential proposes how the ions follow a strain or a field, and directions in which it slides are pinned. That can leave one cell's modulus a fifth too high. The moduli are Voigt's averages, an upper bound. Neighbours are counted within 0.4 Å of the sum of their covalent radii but not across four-membered rings, and their means are over the atoms. The mean bond length averages each kind of bond's median. The formation energy is from the elements' crystals and molecules, whose runs had their own cutoff and k-meshes, with no correction. The electrons' responses are plain r²SCAN's. The spectrum is of independent electrons on a finer mesh, with the empty bands raised by HSE06's shift. Tauc's line is fitted where α is 100,000 to 400,000 per cm. The index is at 1550 nm, from that spectrum alone. The index leaves out the defects' absorption, below the Tauc gap or under 0.25 eV in r²SCAN. A nearly gapless cell's index can be a fifth from the others'.", "check_against_measurements": {"summary": "Against measurements on chalcogenide films and glasses, this method's mean error, and its root-mean-square error in a change, were: density 3% low and 4% (32 cases, and 1 with no value); Young's modulus 14% low and 20% (32 cases); index 7% high and 11% (18 cases); dielectric constant κ 4% high and 24% (8 cases, and 2 with no value); Tauc gap 22% low and 29% (27 cases). Over amorphous materials of all sorts, they were 1% high and 2% for 50 bond lengths, and 1% high and 13% for 53 coordination numbers. Between like materials the Tauc gap did no better than predicting no change. There were too few cases to judge dielectric constant κ. No formation energy or thermal conductivity was compared.", "properties": {"density": {"bar": "met", "least_change_taken_as_resolved": "10%"}, "Young's modulus": {"bar": "missed, with an error in a change of 20%, against a bar of 13% and 44% for predicting no change", "least_change_taken_as_resolved": "22%"}, "refractive index": {"bar": "missed, with an error in a change of 11%, against a bar of 3.5% and 22% for predicting no change", "least_change_taken_as_resolved": "13%"}, "mean bond length": {"bar": "missed, with an error in a change of 2.7% among films, against a bar of 2% and 22% for predicting no change", "least_change_taken_as_resolved": "4%"}, "mean coordination number": {"bar": "missed, with an error in a change of 13% (15% among films), against a bar of 10% and 69% for predicting no change", "least_change_taken_as_resolved": "17%"}}, "failed": {"Tauc gap, between like materials": "an error in a change of 29%, against a bar of 9% and 24% for predicting no change"}}, "atoms_in_the_cell": {"As": 28, "Ge": 38, "Se": 34}, "density_g_per_cm3": 4.786, "youngs_modulus_gpa": 35.125, "mean_coordination": 3.06, "mean_bond_length_angstrom": 2.456, "formation_energy_ev_per_atom": -0.039, "static_dielectric_constant": 18.489, "refractive_index": 3.725, "tauc_gap_ev": 0.735, "bulk_modulus_gpa": 26.821, "shear_modulus_gpa": 13.702, "electronic_dielectric_constant": 11.842, "hse06_gap_between_levels_at_gamma_ev": 0.767, "failures": [], "structure_from_the_learned_potential": {"cubic_cell_side_angstrom": 13.773, "positions_angstrom": {"As": [[13.622, 12.284, 10.596], [10.509, 3.141, 13.49], [8.711, 3.139, 7.497], [3.832, 4.737, 1.417], [1.027, 10.886, 2.113], [3.445, 2.154, 12.475], [5.875, 3.369, 10.515], [1.454, 8.858, 11.321], [11.956, 5.846, 9.068], [11.31, 13.275, 7.602], [3.216, 0.909, 2.523], [4.702, 5.227, 11.551], [11.784, 9.345, 7.343], [13.189, 11.604, 5.086], [7.093, 5.577, 0.051], [3.29, 0.64, 10.572], [0.335, 13.119, 12.879], [6.499, 3.216, 0.409], [13.198, 2.277, 10.874], [0.196, 7.189, 1.848], [13.009, 11.485, 7.563], [6.022, 7.159, 3.236], [2.425, 11.86, 13.137], [8.977, 5.17, 6.087], [1.951, 7.928, 9.048], [4.948, 4.91, 3.657], [2.877, 11.096, 8.422], [8.564, 1.769, 0.337]], "Ge": [[9.133, 4.419, 3.72], [10.802, 11.409, 4.417], [1.137, 3.16, 12.426], [2.046, 11.214, 10.725], [5.805, 11.229, 1.693], [13.521, 3.851, 9.015], [4.015, 2.464, 9.137], [11.323, 5.05, 6.778], [2.584, 6.843, 1.789], [9.828, 12.654, 2.529], [3.024, 13.25, 7.206], [2.647, 5.814, 10.226], [2.11, 3.105, 2.22], [13.198, 8.016, 8.922], [3.453, 0.17, 0.193], [6.504, 6.986, 11.745], [5.191, 10.673, 9.005], [8.844, 1.094, 2.752], [8.528, 13.395, 12.645], [6.88, 3.708, 2.815], [5.397, 10.371, 5.16], [0.916, 0.59, 9.928], [3.567, 10.061, 2.014], [1.599, 13.044, 3.353], [5.098, 7.354, 6.854], [0.745, 8.839, 3.663], [10.104, 5.568, 10.736], [7.047, 4.431, 8.675], [12.394, 8.62, 5.039], [13.17, 5.016, 3.122], [6.346, 13.598, 11.269], [9.487, 5.339, 0.311], [9.874, 12.826, 9.556], [9.103, 11.513, 0.476], [7.332, 0.948, 6.772], [12.761, 11.799, 0.679], [3.748, 8.096, 3.557], [8.837, 9.979, 7.451]], "Se": [[5.331, 8.262, 9.05], [9.39, 10.534, 9.774], [1.017, 0.737, 7.529], [9.775, 3.268, 11.177], [10.66, 6.835, 12.635], [5.922, 11.137, 11.173], [10.118, 6.182, 2.464], [8.108, 6.444, 9.663], [13.494, 0.134, 4.516], [1.08, 5.532, 12.027], [10.57, 2.519, 3.569], [5.813, 13.356, 0.474], [10.239, 9.143, 4.04], [11.658, 13.75, 1.462], [7.897, 0.432, 9.266], [1.313, 3.816, 4.277], [6.76, 1.527, 3.777], [12.826, 9.052, 11.016], [6.509, 11.466, 7.208], [3.687, 8.408, 0.263], [7.417, 9.852, 0.562], [3.016, 7.844, 5.825], [0.142, 3.055, 0.826], [5.351, 5.015, 7.061], [4.695, 1.406, 7.048], [10.695, 13.654, 11.603], [6.85, 11.769, 3.775], [9.534, 12.242, 6.326], [6.884, 8.003, 5.371], [12.933, 6.291, 5.484], [11.064, 10.243, 13.767], [12.449, 2.967, 7.033], [2.927, 12.034, 5.135], [2.206, 4.137, 8.474]]}}, "structure_relaxed_by_dft": {"cubic_cell_side_angstrom": 13.78, "positions_angstrom": {"As": [[13.683, 12.317, 10.573], [10.488, 3.187, 13.498], [8.703, 3.152, 7.503], [3.79, 4.768, 1.391], [0.701, 11.052, 2.134], [3.481, 2.105, 12.537], [6.012, 3.336, 10.577], [1.474, 8.839, 11.323], [11.812, 5.803, 9.136], [11.294, 13.304, 7.584], [3.183, 0.921, 2.575], [4.654, 5.115, 11.555], [11.84, 9.353, 7.349], [13.24, 11.622, 5.134], [7.073, 5.598, 0.106], [3.385, 0.593, 10.637], [0.314, 13.236, 12.843], [6.496, 3.221, 0.437], [13.278, 2.33, 10.759], [0.157, 7.224, 1.777], [13.013, 11.521, 7.614], [5.93, 7.242, 3.147], [2.326, 11.815, 13.27], [8.938, 5.212, 6.113], [1.843, 7.815, 9.04], [4.874, 4.991, 3.639], [2.869, 11.107, 8.444], [8.554, 1.776, 0.351]], "Ge": [[9.036, 4.411, 3.769], [10.853, 11.415, 4.427], [1.153, 3.09, 12.41], [2.102, 11.236, 10.783], [5.997, 11.036, 1.667], [13.678, 4.038, 8.931], [4.207, 2.381, 9.183], [11.294, 5.053, 6.812], [2.568, 6.891, 1.799], [9.833, 12.67, 2.57], [3.058, 13.218, 7.154], [2.665, 5.681, 10.166], [2.103, 3.124, 2.213], [13.084, 7.917, 8.973], [3.47, 0.106, 0.268], [6.359, 6.947, 11.837], [5.182, 10.644, 8.959], [8.783, 1.08, 2.762], [8.612, 13.387, 12.683], [6.804, 3.701, 2.861], [5.472, 10.374, 5.076], [1.005, 0.62, 9.89], [3.568, 10.244, 1.687], [1.48, 13.118, 3.356], [5.049, 7.373, 6.821], [0.707, 8.9, 3.55], [9.968, 5.706, 10.766], [7.069, 4.464, 8.723], [12.385, 8.62, 4.987], [13.146, 5.06, 3.145], [6.311, 13.443, 11.45], [9.457, 5.384, 0.327], [9.87, 12.928, 9.564], [9.245, 11.521, 0.483], [7.423, 0.887, 6.821], [12.738, 12.008, 0.67], [3.692, 8.33, 3.484], [9.039, 9.866, 7.583]], "Se": [[5.183, 8.236, 9.047], [9.492, 10.619, 9.871], [1.082, 0.716, 7.479], [9.721, 3.371, 11.199], [10.601, 6.931, 12.676], [5.954, 10.979, 11.157], [10.023, 6.204, 2.507], [7.939, 6.541, 9.746], [13.429, 0.195, 4.624], [1.148, 5.458, 12.026], [10.477, 2.505, 3.66], [5.832, 13.255, 0.421], [10.196, 9.159, 4.06], [11.61, 0.133, 1.475], [7.871, 0.482, 9.31], [1.283, 3.832, 4.275], [6.665, 1.478, 3.741], [12.857, 9.073, 11.022], [6.542, 11.388, 7.181], [3.887, 8.268, 0.224], [7.653, 9.79, 0.414], [2.991, 7.84, 5.767], [0.151, 3.009, 0.814], [5.493, 5.049, 7.008], [4.802, 1.314, 7.047], [10.718, 0.034, 11.581], [7.086, 11.697, 3.73], [9.555, 12.15, 6.375], [6.832, 8.025, 5.312], [12.94, 6.305, 5.509], [11.239, 10.308, 13.757], [12.389, 2.971, 7.058], [2.952, 12.054, 5.041], [2.477, 3.928, 8.483]]}}, "run_times": ["melt and quench on a learned NEP in LAMMPS, and an anneal on PET-MAD-S 1.6, 6 runs (100 atoms): 758 to 913 s each on 4 vCPUs (Intel Xeon).", "r²SCAN+rVV10 relaxation in VASP, 6 runs (100 atoms): 451 to 1,382 s each on 16 vCPUs (AMD EPYC, Intel Xeon).", "r²SCAN response to a field in VASP, 3 runs (100 atoms): 1,201 to 4,491 s each on 16 vCPUs (AMD EPYC, Intel Xeon).", "r²SCAN+rVV10 elastic constants in VASP, 6 runs (100 atoms): 593 to 1,053 s each on 16 vCPUs (AMD EPYC, Intel Xeon).", "HSE06 levels in VASP, 4 runs (100 atoms): 106 to 168 s each on 16 vCPUs (Intel Xeon).", "r²SCAN optical spectrum in VASP, 4 runs (100 atoms): 316 to 831 s each on 16 vCPUs (Intel Xeon).", "r²SCAN+rVV10 force constants in VASP, 2 runs (100 atoms): 390 to 430 s each on 16 vCPUs (Intel Xeon).", "r²SCAN response to a field in VASP, with no result: 100 s on 16 vCPUs (AMD EPYC)."]}